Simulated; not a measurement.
{"formula": "Co2AuSi4", "space_group": "R-3m", "property": "electric field gradients and quadrupole couplings", "method": {"name": "r²SCAN", "program": "dft", "known_error": "These runs use's own PAW data, which differ from the ground state's."}, "notes": ["The gradients are for atoms at rest. Vzz is the tensor's principal value of largest size. A coupling is the size of eQVzz/h, for the isotope's tabulated quadrupole moment Q (Stone, IAEA, INDC(NDS)-0833, 2021). A site's number counts its element's sites in the structure's order.", "Spin–orbit coupling is left out, which can move the gradients at and beside Au. In our tests it moved some heavy elements' by next to nothing, and Bi's in Bi₂Se₃ by over half.", "The remaining notes are on the crystal's structure and ground state.", "r²SCAN puts the magnetic metals Cr, Fe and Co too low in energy beside many of their compounds, so one that has been made can seem unstable, most of all where that element is among its competing phases."], "caution": "Some of these results are doubtful; see the notes after them.", "values": {"sites": {"Co": {"Vzz_1e21_V_per_m2": null}, "Au": {"Vzz_1e21_V_per_m2": -43.0, "asymmetry": 0.0, "Vzz_axis": "along c (towards a neighbouring Co)", "isotope": "197Au", "quadrupole_coupling_size_MHz": 569, "highest_NQR_line_MHz": 284}, "Si1": {"Vzz_1e21_V_per_m2": -0.78, "asymmetry": 0.0}, "Si2": {"Vzz_1e21_V_per_m2": 4.5, "asymmetry": 0.0}}}, "structure": {"cell": {"a": 3.677, "c": 24.712}, "sites": [["Co", "6c", 0, 0, 0.1031], ["Au", "3a", 0, 0, 0], ["Si", "6c", 0, 0, 0.1959], ["Si", "6c", 0, 0, 0.4026]], "relaxed_in": "r²SCAN", "starting_structure": "a calculated one from the Alexandria database"}, "ground_state": {"method": "r²SCAN", "program": "dft", "energy_above_hull_meV_per_atom": 61, "magnetic_order": "none"}, "notes_on_the_results": {"notes": ["In 10²¹ V/m², Vzz comes out as +0.07 (asymmetry 0.00) at Co. That isn't given as a value, since it changes much with the k-points.", "By Löwdin's projections in the DFT code, Au's d orbitals hold 9.55 electrons, and dxy + dx²−y² − (dxz + dyz)/2 − dz² is +0.07, with z along the axis of Vzz. These counts move charge from anions to cations, so they compare only between sites with like neighbours, and to about 0.03 electron. A positive imbalance makes Vzz more positive, but uneven p orbitals, which aren't counted, often outweigh it.", "The gradient at Au is less sure than the known error says. Those of linear gold(I) were 11 to 38% too small, and those of square-planar gold(III) up to 1.9 mm/s off, most of all where the measured one is near zero.", "At Si1 and Si2, a coarser mesh of k-points may change the gradient by up to a quarter, or by 0.04 × 10²¹ V/m² where it is small."]}, "run_times": {"this_property": ["r²SCAN single point with electric field gradients (7 atoms, 5,324 k-points): 86 s on 4 vCPUs (Intel Xeon).", "r²SCAN single point with electric field gradients on a coarser k-mesh as a check (7 atoms, 2,646 k-points): 19 s on 4 vCPUs (Intel Xeon).", "r²SCAN single point (7 atoms, 968 k-points): 18 s on 4 vCPUs (AMD EPYC).", "Together these used 8.2 vCPU-minutes."]}}